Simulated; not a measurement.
{"series": "AlN with n B on cation sites and n Lu on cation sites, in a cell of 48 formula units, stress-free", "what_changes": "the number n", "about": "These values are gathered from the members' own records, and the series may have further members that aren't given here. A pair of members is compared in the methods that have both. The methods disagree on it if two put it in opposite orders, each by more than any stated margin, and it's otherwise too close to tell if one is within that margin. Signs are counted likewise. A percentage is null where the mean size is within the margin. Agreement between methods doesn't show that they're right.", "quantities": [{"quantity": "the rock salt phase's energy over the wurtzite phase's, in meV per formula unit", "methods_and_checks": ["DFT, from structures that the learned potential PET-MAD proposed. Each semilocal functional has its own relaxations, and any other method is a single point on those of r²SCAN+rVV10. Rock salt's cations are always quasi-random. The nearest checks against measurements follow, for r²SCAN+rVV10. The dopant's share past which rock salt is lower than wurtzite, against where it first appears in films: 33% off on 4 values (mark 25%). This missed our marks. It's 49% against 35 to 40% in AlScN, 37% against 58% in ZnMgO, and 19% against 30% in AlCrN."], "members": [{"member": "n = 0 (Al48N48)", "r²SCAN+rVV10": 300.9, "r²SCAN": 342.2, "PBEsol": 208.7, "LDA": 194.0, "HSE06": 290.4, "RPA@r²SCAN": 313.4}, {"member": "n = 2 (Al44B2Lu2N48)", "r²SCAN+rVV10": 339.5, "r²SCAN": 377.0, "PBEsol": 253.6, "LDA": 244.4, "HSE06": 334.0}, {"member": "n = 4 (Al40B4Lu4N48)", "r²SCAN+rVV10": 321.5, "r²SCAN": 355.0, "PBEsol": 246.4, "LDA": 239.9, "HSE06": 319.1}, {"member": "n = 8 (Al32B8Lu8N48)", "note": "Its own record lists a doubt. In r²SCAN, the rock salt phase distorted past our own limit of 0.40 Å rms.", "r²SCAN+rVV10": 321.4, "PBEsol": 261.8, "LDA": 262.9, "HSE06": 323.0}], "agreement": {"margin": 2.0, "all methods": {"on_each_member's_sign": {"agree": 4, "disagree": 0}, "on_each_pair's_order": {"agree": 4, "disagree": 1, "too_close_to_tell": 1}}, "PBEsol against r²SCAN+rVV10": {"on_each_member's_sign": {"agree": 4, "disagree": 0}, "on_each_pair's_order": {"agree": 4, "disagree": 1, "too_close_to_tell": 1}, "mean_difference": -78.2, "mean_absolute_difference_as_percent_of_the_mean_size": 24.4, "mean_absolute_difference_in_changes_between_members_as_percent_of_their_mean_size": 93.7}, "LDA against r²SCAN+rVV10": {"on_each_member's_sign": {"agree": 4, "disagree": 0}, "on_each_pair's_order": {"agree": 4, "disagree": 1, "too_close_to_tell": 1}, "mean_difference": -85.5, "mean_absolute_difference_as_percent_of_the_mean_size": 26.7, "mean_absolute_difference_in_changes_between_members_as_percent_of_their_mean_size": 136.9}, "HSE06 against r²SCAN+rVV10": {"on_each_member's_sign": {"agree": 4, "disagree": 0}, "on_each_pair's_order": {"agree": 5, "disagree": 0, "too_close_to_tell": 1}, "mean_difference": -4.2, "mean_absolute_difference_as_percent_of_the_mean_size": 1.6, "mean_absolute_difference_in_changes_between_members_as_percent_of_their_mean_size": 34.0}, "r²SCAN against r²SCAN+rVV10": {"on_each_member's_sign": {"agree": 3, "disagree": 0}, "on_each_pair's_order": {"agree": 3, "disagree": 0}, "mean_difference": 37.4, "mean_absolute_difference_as_percent_of_the_mean_size": 11.7, "mean_absolute_difference_in_changes_between_members_as_percent_of_their_mean_size": 20.2}}}, {"quantity": "the wurtzite phase's gap, in eV", "methods_and_checks": ["DFT, from structures that the learned potential PET-MAD proposed. Each semilocal functional has its own relaxations, and any other method is a single point on those of r²SCAN+rVV10. The gap counts a defect's level. The nearest checks against measurements follow. The HSE06 gap, against AlScN, AlBN, AlYN and ZnMgO films: 12% off on 13 values (mark 10%); the changes are 39% off; 7 of 8 go the right way. This missed our marks."], "members": [{"member": "n = 0 (Al48N48)", "r²SCAN+rVV10": 4.89, "r²SCAN": 4.9, "PBEsol": 4.11, "LDA": 4.42, "HSE06": 5.63, "G₀W₀@r²SCAN": 6.42}, {"member": "n = 2 (Al44B2Lu2N48)", "r²SCAN+rVV10": 4.73, "r²SCAN": 4.74, "PBEsol": 3.99, "LDA": 4.28, "HSE06": 5.48}, {"member": "n = 4 (Al40B4Lu4N48)", "r²SCAN+rVV10": 4.14, "r²SCAN": 4.15, "PBEsol": 3.48, "LDA": 3.72, "HSE06": 4.9}, {"member": "n = 8 (Al32B8Lu8N48)", "r²SCAN+rVV10": 3.24, "r²SCAN": 3.25, "PBEsol": 2.73, "LDA": 2.84, "HSE06": 3.98}], "agreement": {"margin": 0.03, "all methods": {"on_each_member's_sign": {"agree": 4, "disagree": 0}, "on_each_pair's_order": {"agree": 6, "disagree": 0}}, "r²SCAN against r²SCAN+rVV10": {"on_each_member's_sign": {"agree": 4, "disagree": 0}, "on_each_pair's_order": {"agree": 6, "disagree": 0}, "mean_difference": 0.01, "mean_absolute_difference_as_percent_of_the_mean_size": 0.2, "mean_absolute_difference_in_changes_between_members_as_percent_of_their_mean_size": 0.0}, "PBEsol against r²SCAN+rVV10": {"on_each_member's_sign": {"agree": 4, "disagree": 0}, "on_each_pair's_order": {"agree": 6, "disagree": 0}, "mean_difference": -0.672, "mean_absolute_difference_as_percent_of_the_mean_size": 15.8, "mean_absolute_difference_in_changes_between_members_as_percent_of_their_mean_size": 16.1}, "LDA against r²SCAN+rVV10": {"on_each_member's_sign": {"agree": 4, "disagree": 0}, "on_each_pair's_order": {"agree": 6, "disagree": 0}, "mean_difference": -0.435, "mean_absolute_difference_as_percent_of_the_mean_size": 10.2, "mean_absolute_difference_in_changes_between_members_as_percent_of_their_mean_size": 4.3}, "HSE06 against r²SCAN+rVV10": {"on_each_member's_sign": {"agree": 4, "disagree": 0}, "on_each_pair's_order": {"agree": 6, "disagree": 0}, "mean_difference": 0.748, "mean_absolute_difference_as_percent_of_the_mean_size": 17.6, "mean_absolute_difference_in_changes_between_members_as_percent_of_their_mean_size": 1.3}}}, {"quantity": "the barrier to uniform reversal by the layered hexagonal structure, in meV per formula unit", "methods_and_checks": ["DFT, from structures that the learned potential PET-MAD proposed. Each semilocal functional has its own relaxations, and any other method is a single point on those of r²SCAN+rVV10. A barrier is its top over the starting state, so it leaves out the larger climb from any lower structure on the way. Barriers have no measured values. The nearest checks against measurements follow, for r²SCAN+rVV10. The steepest slope of a uniform reversal's energy against its polarisation, in stress-free cells, against alloy films' coercive fields: 4.0 times as large on 9 values (mark 50%). This missed our marks. In clamped AlScN it's 6 times. Films switch by nuclei and moving walls. That slope's relative changes, against those of coercive fields: the changes are 39% off; 12 of 14 go the right way. This met our marks."], "members": [{"member": "n = 0 (Al48N48)", "r²SCAN+rVV10": 226.2, "r²SCAN": 234.8, "PBEsol": 194.5, "LDA": 194.1, "HSE06": 223.6, "RPA@r²SCAN": 243.0}, {"member": "n = 2 (Al44B2Lu2N48)", "r²SCAN+rVV10": 252.7, "r²SCAN": 261.5, "PBEsol": 218.7, "LDA": 217.8, "HSE06": 253.0}, {"member": "n = 4 (Al40B4Lu4N48)", "r²SCAN+rVV10": 261.9, "r²SCAN": 269.0, "PBEsol": 230.4, "LDA": 231.1, "HSE06": 263.2}, {"member": "n = 8 (Al32B8Lu8N48)", "r²SCAN+rVV10": 255.2, "r²SCAN": 255.8, "PBEsol": 237.5, "LDA": 229.5, "HSE06": 256.0}], "agreement": {"margin": 2.0, "all methods": {"on_each_member's_sign": {"agree": 4, "disagree": 0}, "on_each_pair's_order": {"agree": 4, "disagree": 2}}, "r²SCAN against r²SCAN+rVV10": {"on_each_member's_sign": {"agree": 4, "disagree": 0}, "on_each_pair's_order": {"agree": 5, "disagree": 1}, "mean_difference": 6.28, "mean_absolute_difference_as_percent_of_the_mean_size": 2.5, "mean_absolute_difference_in_changes_between_members_as_percent_of_their_mean_size": 23.8}, "PBEsol against r²SCAN+rVV10": {"on_each_member's_sign": {"agree": 4, "disagree": 0}, "on_each_pair's_order": {"agree": 5, "disagree": 1}, "mean_difference": -28.7, "mean_absolute_difference_as_percent_of_the_mean_size": 11.5, "mean_absolute_difference_in_changes_between_members_as_percent_of_their_mean_size": 44.8}, "LDA against r²SCAN+rVV10": {"on_each_member's_sign": {"agree": 4, "disagree": 0}, "on_each_pair's_order": {"agree": 5, "disagree": 0, "too_close_to_tell": 1}, "mean_difference": -30.9, "mean_absolute_difference_as_percent_of_the_mean_size": 12.4, "mean_absolute_difference_in_changes_between_members_as_percent_of_their_mean_size": 26.4}, "HSE06 against r²SCAN+rVV10": {"on_each_member's_sign": {"agree": 4, "disagree": 0}, "on_each_pair's_order": {"agree": 6, "disagree": 0}, "mean_difference": -0.05, "mean_absolute_difference_as_percent_of_the_mean_size": 0.5, "mean_absolute_difference_in_changes_between_members_as_percent_of_their_mean_size": 11.1}}}, {"quantity": "the barrier on the lowest free path found, in meV per formula unit", "methods_and_checks": ["DFT, from structures that the learned potential PET-MAD proposed. Each semilocal functional has its own relaxations, and any other method is a single point on those of r²SCAN+rVV10. A barrier is its top over the starting state, so it leaves out the larger climb from any lower structure on the way. On a free path the rows of atoms needn't reverse in step, so its barrier depends on the cell's size. The main method is r²SCAN+rVV10. The other methods have only the saddle that is highest in the main one. Barriers have no measured values. The nearest checks against measurements follow, for r²SCAN+rVV10. The steepest slope of a uniform reversal's energy against its polarisation, in stress-free cells, against alloy films' coercive fields: 4.0 times as large on 9 values (mark 50%). This missed our marks. In clamped AlScN it's 6 times. Films switch by nuclei and moving walls. That slope's relative changes, against those of coercive fields: the changes are 39% off; 12 of 14 go the right way. This met our marks."], "members": [{"member": "n = 0 (Al48N48)", "r²SCAN+rVV10": 95.0, "r²SCAN": 91.4, "PBEsol": 92.5, "LDA": 96.0, "HSE06": 92.0}, {"member": "n = 2 (Al44B2Lu2N48)", "r²SCAN+rVV10": 80.5, "r²SCAN": 76.7, "PBEsol": 80.8, "LDA": 84.6, "HSE06": 76.8}, {"member": "n = 4 (Al40B4Lu4N48)", "r²SCAN+rVV10": 78.8, "r²SCAN": 74.2, "PBEsol": 77.7, "LDA": 81.6, "HSE06": 73.2}, {"member": "n = 8 (Al32B8Lu8N48)", "note": "Its own record lists a doubt. In LDA no saddle was found near the free path's top, so it has no value there.", "r²SCAN+rVV10": 38.0, "r²SCAN": 30.1, "PBEsol": 47.0, "HSE06": 27.0}], "agreement": {"margin": 2.0, "all methods": {"on_each_member's_sign": {"agree": 4, "disagree": 0}, "on_each_pair's_order": {"agree": 5, "disagree": 0, "too_close_to_tell": 1}}, "r²SCAN against r²SCAN+rVV10": {"on_each_member's_sign": {"agree": 4, "disagree": 0}, "on_each_pair's_order": {"agree": 5, "disagree": 0, "too_close_to_tell": 1}, "mean_difference": -4.97, "mean_absolute_difference_as_percent_of_the_mean_size": 6.8, "mean_absolute_difference_in_changes_between_members_as_percent_of_their_mean_size": 7.9}, "PBEsol against r²SCAN+rVV10": {"on_each_member's_sign": {"agree": 4, "disagree": 0}, "on_each_pair's_order": {"agree": 5, "disagree": 0, "too_close_to_tell": 1}, "mean_difference": 1.43, "mean_absolute_difference_as_percent_of_the_mean_size": 4.4, "mean_absolute_difference_in_changes_between_members_as_percent_of_their_mean_size": 20.8}, "HSE06 against r²SCAN+rVV10": {"on_each_member's_sign": {"agree": 4, "disagree": 0}, "on_each_pair's_order": {"agree": 5, "disagree": 0, "too_close_to_tell": 1}, "mean_difference": -5.82, "mean_absolute_difference_as_percent_of_the_mean_size": 8.0, "mean_absolute_difference_in_changes_between_members_as_percent_of_their_mean_size": 15.0}, "LDA against r²SCAN+rVV10": {"on_each_member's_sign": {"agree": 3, "disagree": 0}, "on_each_pair's_order": {"agree": 2, "disagree": 0, "too_close_to_tell": 1}, "mean_difference": 2.63, "mean_absolute_difference_as_percent_of_the_mean_size": 3.1, "mean_absolute_difference_in_changes_between_members_as_percent_of_their_mean_size": 19.1}}}, {"quantity": "the polarisation that reverses by the layered hexagonal structure, in μC/cm²", "methods_and_checks": ["DFT, from structures that the learned potential PET-MAD proposed. Each semilocal functional has its own relaxations, and any other method is a single point on those of r²SCAN+rVV10. The nearest checks against measurements follow, for r²SCAN+rVV10. The polarisation, against the remanent one of AlScN, AlBN, AlYN, AlGdN, GaScN and ZnMgO films: 7% off on 15 values (mark 10%); the changes are 37% off; 6 of 6 go the right way. This met our marks."], "members": [{"member": "n = 0 (Al48N48)", "r²SCAN+rVV10": 135.0, "r²SCAN": 134.7, "PBEsol": 133.8, "LDA": 136.0}, {"member": "n = 2 (Al44B2Lu2N48)", "r²SCAN+rVV10": 134.6, "r²SCAN": 134.4, "PBEsol": 133.5, "LDA": 135.6}, {"member": "n = 4 (Al40B4Lu4N48)", "r²SCAN+rVV10": 132.5, "r²SCAN": 132.3, "PBEsol": 131.5, "LDA": 133.6}, {"member": "n = 8 (Al32B8Lu8N48)", "r²SCAN+rVV10": 123.4, "r²SCAN": 123.2, "PBEsol": 122.4, "LDA": 124.7}], "agreement": {"margin": 0.3, "all methods": {"on_each_member's_sign": {"agree": 4, "disagree": 0}, "on_each_pair's_order": {"agree": 5, "disagree": 0, "too_close_to_tell": 1}}, "r²SCAN against r²SCAN+rVV10": {"on_each_member's_sign": {"agree": 4, "disagree": 0}, "on_each_pair's_order": {"agree": 5, "disagree": 0, "too_close_to_tell": 1}, "mean_difference": -0.225, "mean_absolute_difference_as_percent_of_the_mean_size": 0.2, "mean_absolute_difference_in_changes_between_members_as_percent_of_their_mean_size": 0.8}, "PBEsol against r²SCAN+rVV10": {"on_each_member's_sign": {"agree": 4, "disagree": 0}, "on_each_pair's_order": {"agree": 5, "disagree": 0, "too_close_to_tell": 1}, "mean_difference": -1.07, "mean_absolute_difference_as_percent_of_the_mean_size": 0.8, "mean_absolute_difference_in_changes_between_members_as_percent_of_their_mean_size": 1.9}, "LDA against r²SCAN+rVV10": {"on_each_member's_sign": {"agree": 4, "disagree": 0}, "on_each_pair's_order": {"agree": 6, "disagree": 0}, "mean_difference": 1.1, "mean_absolute_difference_as_percent_of_the_mean_size": 0.8, "mean_absolute_difference_in_changes_between_members_as_percent_of_their_mean_size": 2.7}}}]}